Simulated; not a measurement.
{"series": "On fluorinated wurtzite ZnO(10-10), with 11.9 F per nm², SiCl₄ hands one Cl after another to one Zn atom", "what_changes": "the number that the atom has already", "about": "These values are gathered from the members' own records, and the series may have further members that aren't given here. A pair of members is compared in the methods that have both. The methods disagree on it if two put it in opposite orders, each by more than any stated margin, and it's otherwise too close to tell if one is within that margin. Signs are counted likewise. A percentage is null where the mean size is within the margin. Agreement between methods doesn't show that they're right.", "quantities": [{"quantity": "the barrier from the lowest earlier minimum on the surface to the saddle, in eV", "methods_and_checks": ["A model of a step in thermal atomic layer etching. Materials and reagents are varied systematically, so this pair needn't be a known or workable etch. A star marks what is bound to the surface. Each gas is the one written molecule, though some would condense or form dimers, as those of Al and Ga do strongly. Plane-wave PAW DFT on slabs in the DFT code, with no zero-point terms. A learned potential proposed the structures, r²SCAN+rVV10 converged them, and any other method is a single point on those. This sort missed our check against the temperatures at which chlorosilanes begin to exchange Cl for F on fluoride powders, which tests only an order. Over 14 cases, the path's highest point over the free reagent in r²SCAN+rVV10 put 16 of 22 like pairs (73%) in the measured order, where the mark was 75% and chance gives 50%. No other reagent or sort of surface was tested. Si(CH₃)₄, which doesn't react, lay above SiCl₄ on 5 of the 5 fluorides that have both values, where the mark was 5 of 6. No single step's measured barrier was found. RPBE has no dispersion term, so can put a state that dispersion binds, as it does a large adsorbed molecule, far too high. The methods' agreement is therefore also counted without it. A search with twice the effort and another seed led DFT to a highest saddle or a product over 0.1 eV lower in 8 of 28 repeated cases (by up to 1.19 eV), and to another sort of outcome in 3. On bare oxides alone, it found a lower one in 4 of 7. "], "members": [{"member": "0", "note": "F* + SiCl₄ → Cl* + SiFCl₃. Si goes to a bridging F of the same Zn atom. It's on the prepared surface, which can rebuild to a lower form.", "r²SCAN+rVV10": 0.56, "HSE06-D3(BJ)": 0.61, "rev-vdW-DF2": 0.6, "RPBE": 0.84, "ωB97M-V": 0.6}, {"member": "1", "note": "F* + SiCl₄ → Cl* + SiFCl₃. Si goes to a bridging F of the same Zn atom. It's on the prepared surface, which can rebuild to a lower form.", "r²SCAN+rVV10": 0.57, "HSE06-D3(BJ)": 0.6, "rev-vdW-DF2": 0.58, "RPBE": 0.79, "ωB97M-V": 0.55}], "agreement": {"margin": 0.03, "all methods but RPBE": {"on_each_member's_sign": {"agree": 2, "disagree": 0}, "on_each_pair's_order": {"agree": 0, "disagree": 0, "too_close_to_tell": 1}}, "all methods": {"on_each_member's_sign": {"agree": 2, "disagree": 0}, "on_each_pair's_order": {"agree": 0, "disagree": 0, "too_close_to_tell": 1}}, "HSE06-D3(BJ) against r²SCAN+rVV10": {"on_each_member's_sign": {"agree": 2, "disagree": 0}, "on_each_pair's_order": {"agree": 0, "disagree": 0, "too_close_to_tell": 1}, "mean_difference": 0.04, "mean_absolute_difference_as_percent_of_the_mean_size": 7.1, "mean_absolute_difference_in_changes_between_members_as_percent_of_their_mean_size": null}, "rev-vdW-DF2 against r²SCAN+rVV10": {"on_each_member's_sign": {"agree": 2, "disagree": 0}, "on_each_pair's_order": {"agree": 0, "disagree": 0, "too_close_to_tell": 1}, "mean_difference": 0.025, "mean_absolute_difference_as_percent_of_the_mean_size": 4.4, "mean_absolute_difference_in_changes_between_members_as_percent_of_their_mean_size": null}, "ωB97M-V against r²SCAN+rVV10": {"on_each_member's_sign": {"agree": 2, "disagree": 0}, "on_each_pair's_order": {"agree": 0, "disagree": 0, "too_close_to_tell": 1}, "mean_difference": 0.01, "mean_absolute_difference_as_percent_of_the_mean_size": 5.3, "mean_absolute_difference_in_changes_between_members_as_percent_of_their_mean_size": null}, "RPBE against r²SCAN+rVV10": {"on_each_member's_sign": {"agree": 2, "disagree": 0}, "on_each_pair's_order": {"agree": 0, "disagree": 0, "too_close_to_tell": 1}, "mean_difference": 0.25, "mean_absolute_difference_as_percent_of_the_mean_size": 44.2, "mean_absolute_difference_in_changes_between_members_as_percent_of_their_mean_size": null}}}, {"quantity": "the largest rise on the whole way from the reactants to the products, any desorption included, in eV", "methods_and_checks": ["A model of a step in thermal atomic layer etching. Materials and reagents are varied systematically, so this pair needn't be a known or workable etch. A star marks what is bound to the surface. Each gas is the one written molecule, though some would condense or form dimers, as those of Al and Ga do strongly. Plane-wave PAW DFT on slabs in the DFT code, with no zero-point terms. A learned potential proposed the structures, r²SCAN+rVV10 converged them, and any other method is a single point on those. This sort missed our check against the temperatures at which chlorosilanes begin to exchange Cl for F on fluoride powders, which tests only an order. Over 14 cases, the path's highest point over the free reagent in r²SCAN+rVV10 put 16 of 22 like pairs (73%) in the measured order, where the mark was 75% and chance gives 50%. No other reagent or sort of surface was tested. Si(CH₃)₄, which doesn't react, lay above SiCl₄ on 5 of the 5 fluorides that have both values, where the mark was 5 of 6. No single step's measured barrier was found. RPBE has no dispersion term, so can put a state that dispersion binds, as it does a large adsorbed molecule, far too high. The methods' agreement is therefore also counted without it. A search with twice the effort and another seed led DFT to a highest saddle or a product over 0.1 eV lower in 8 of 28 repeated cases (by up to 1.19 eV), and to another sort of outcome in 3. On bare oxides alone, it found a lower one in 4 of 7. "], "members": [{"member": "0", "note": "F* + SiCl₄ → Cl* + SiFCl₃. Si goes to a bridging F of the same Zn atom. It's on the prepared surface, which can rebuild to a lower form.", "r²SCAN+rVV10": 0.56, "HSE06-D3(BJ)": 0.61, "rev-vdW-DF2": 0.6, "RPBE": 1.24, "ωB97M-V": 0.6}, {"member": "1", "note": "F* + SiCl₄ → Cl* + SiFCl₃. Si goes to a bridging F of the same Zn atom. It's on the prepared surface, which can rebuild to a lower form.", "r²SCAN+rVV10": 0.57, "HSE06-D3(BJ)": 0.6, "rev-vdW-DF2": 0.58, "RPBE": 1.26, "ωB97M-V": 0.55}], "agreement": {"margin": 0.03, "all methods but RPBE": {"on_each_member's_sign": {"agree": 2, "disagree": 0}, "on_each_pair's_order": {"agree": 0, "disagree": 0, "too_close_to_tell": 1}}, "all methods": {"on_each_member's_sign": {"agree": 2, "disagree": 0}, "on_each_pair's_order": {"agree": 0, "disagree": 0, "too_close_to_tell": 1}}, "HSE06-D3(BJ) against r²SCAN+rVV10": {"on_each_member's_sign": {"agree": 2, "disagree": 0}, "on_each_pair's_order": {"agree": 0, "disagree": 0, "too_close_to_tell": 1}, "mean_difference": 0.04, "mean_absolute_difference_as_percent_of_the_mean_size": 7.1, "mean_absolute_difference_in_changes_between_members_as_percent_of_their_mean_size": null}, "rev-vdW-DF2 against r²SCAN+rVV10": {"on_each_member's_sign": {"agree": 2, "disagree": 0}, "on_each_pair's_order": {"agree": 0, "disagree": 0, "too_close_to_tell": 1}, "mean_difference": 0.025, "mean_absolute_difference_as_percent_of_the_mean_size": 4.4, "mean_absolute_difference_in_changes_between_members_as_percent_of_their_mean_size": null}, "ωB97M-V against r²SCAN+rVV10": {"on_each_member's_sign": {"agree": 2, "disagree": 0}, "on_each_pair's_order": {"agree": 0, "disagree": 0, "too_close_to_tell": 1}, "mean_difference": 0.01, "mean_absolute_difference_as_percent_of_the_mean_size": 5.3, "mean_absolute_difference_in_changes_between_members_as_percent_of_their_mean_size": null}, "RPBE against r²SCAN+rVV10": {"on_each_member's_sign": {"agree": 2, "disagree": 0}, "on_each_pair's_order": {"agree": 0, "disagree": 0, "too_close_to_tell": 1}, "mean_difference": 0.685, "mean_absolute_difference_as_percent_of_the_mean_size": 121.2, "mean_absolute_difference_in_changes_between_members_as_percent_of_their_mean_size": null}}}, {"quantity": "the saddle's energy from the gas, in eV", "methods_and_checks": ["A model of a step in thermal atomic layer etching. Materials and reagents are varied systematically, so this pair needn't be a known or workable etch. A star marks what is bound to the surface. Each gas is the one written molecule, though some would condense or form dimers, as those of Al and Ga do strongly. Plane-wave PAW DFT on slabs in the DFT code, with no zero-point terms. A learned potential proposed the structures, r²SCAN+rVV10 converged them, and any other method is a single point on those. This sort missed our check against the temperatures at which chlorosilanes begin to exchange Cl for F on fluoride powders, which tests only an order. Over 14 cases, the path's highest point over the free reagent in r²SCAN+rVV10 put 16 of 22 like pairs (73%) in the measured order, where the mark was 75% and chance gives 50%. No other reagent or sort of surface was tested. Si(CH₃)₄, which doesn't react, lay above SiCl₄ on 5 of the 5 fluorides that have both values, where the mark was 5 of 6. No single step's measured barrier was found. RPBE has no dispersion term, so can put a state that dispersion binds, as it does a large adsorbed molecule, far too high. The methods' agreement is therefore also counted without it. A search with twice the effort and another seed led DFT to a highest saddle or a product over 0.1 eV lower in 8 of 28 repeated cases (by up to 1.19 eV), and to another sort of outcome in 3. On bare oxides alone, it found a lower one in 4 of 7. "], "members": [{"member": "0", "note": "F* + SiCl₄ → Cl* + SiFCl₃. Si goes to a bridging F of the same Zn atom. It's on the prepared surface, which can rebuild to a lower form.", "r²SCAN+rVV10": 0.02, "HSE06-D3(BJ)": 0.05, "rev-vdW-DF2": 0.23, "RPBE": 1.24, "ωB97M-V": 0.06}, {"member": "1", "note": "F* + SiCl₄ → Cl* + SiFCl₃. Si goes to a bridging F of the same Zn atom. It's on the prepared surface, which can rebuild to a lower form.", "r²SCAN+rVV10": 0.03, "HSE06-D3(BJ)": 0.03, "rev-vdW-DF2": 0.21, "RPBE": 1.26, "ωB97M-V": 0.01}], "agreement": {"margin": 0.03, "all methods but RPBE": {"on_each_member's_sign": {"agree": 0, "disagree": 0, "too_close_to_tell": 2}, "on_each_pair's_order": {"agree": 0, "disagree": 0, "too_close_to_tell": 1}}, "all methods": {"on_each_member's_sign": {"agree": 0, "disagree": 0, "too_close_to_tell": 2}, "on_each_pair's_order": {"agree": 0, "disagree": 0, "too_close_to_tell": 1}}, "HSE06-D3(BJ) against r²SCAN+rVV10": {"on_each_member's_sign": {"agree": 0, "disagree": 0, "too_close_to_tell": 2}, "on_each_pair's_order": {"agree": 0, "disagree": 0, "too_close_to_tell": 1}, "mean_difference": 0.015, "mean_absolute_difference_as_percent_of_the_mean_size": null, "mean_absolute_difference_in_changes_between_members_as_percent_of_their_mean_size": null}, "rev-vdW-DF2 against r²SCAN+rVV10": {"on_each_member's_sign": {"agree": 0, "disagree": 0, "too_close_to_tell": 2}, "on_each_pair's_order": {"agree": 0, "disagree": 0, "too_close_to_tell": 1}, "mean_difference": 0.195, "mean_absolute_difference_as_percent_of_the_mean_size": null, "mean_absolute_difference_in_changes_between_members_as_percent_of_their_mean_size": null}, "ωB97M-V against r²SCAN+rVV10": {"on_each_member's_sign": {"agree": 0, "disagree": 0, "too_close_to_tell": 2}, "on_each_pair's_order": {"agree": 0, "disagree": 0, "too_close_to_tell": 1}, "mean_difference": 0.01, "mean_absolute_difference_as_percent_of_the_mean_size": null, "mean_absolute_difference_in_changes_between_members_as_percent_of_their_mean_size": null}, "RPBE against r²SCAN+rVV10": {"on_each_member's_sign": {"agree": 0, "disagree": 0, "too_close_to_tell": 2}, "on_each_pair's_order": {"agree": 0, "disagree": 0, "too_close_to_tell": 1}, "mean_difference": 1.23, "mean_absolute_difference_as_percent_of_the_mean_size": null, "mean_absolute_difference_in_changes_between_members_as_percent_of_their_mean_size": null}}}, {"quantity": "the adsorption energy, in eV", "methods_and_checks": ["A model of a step in thermal atomic layer etching. Materials and reagents are varied systematically, so this pair needn't be a known or workable etch. A star marks what is bound to the surface. Each gas is the one written molecule, though some would condense or form dimers, as those of Al and Ga do strongly. Plane-wave PAW DFT on slabs in the DFT code, with no zero-point terms. A learned potential proposed the structures, r²SCAN+rVV10 converged them, and any other method is a single point on those. This sort missed our check against the temperatures at which chlorosilanes begin to exchange Cl for F on fluoride powders, which tests only an order. Over 14 cases, the path's highest point over the free reagent in r²SCAN+rVV10 put 16 of 22 like pairs (73%) in the measured order, where the mark was 75% and chance gives 50%. No other reagent or sort of surface was tested. Si(CH₃)₄, which doesn't react, lay above SiCl₄ on 5 of the 5 fluorides that have both values, where the mark was 5 of 6. No single step's measured barrier was found. RPBE has no dispersion term, so can put a state that dispersion binds, as it does a large adsorbed molecule, far too high. The methods' agreement is therefore also counted without it. A search with twice the effort and another seed led DFT to a highest saddle or a product over 0.1 eV lower in 8 of 28 repeated cases (by up to 1.19 eV), and to another sort of outcome in 3. On bare oxides alone, it found a lower one in 4 of 7. "], "members": [{"member": "0", "note": "F* + SiCl₄ → Cl* + SiFCl₃. It's on the prepared surface, which can rebuild to a lower form.", "r²SCAN+rVV10": -0.54, "HSE06-D3(BJ)": -0.56, "rev-vdW-DF2": -0.38, "RPBE": 0.41, "ωB97M-V": -0.53}, {"member": "1", "note": "F* + SiCl₄ → Cl* + SiFCl₃. It's on the prepared surface, which can rebuild to a lower form.", "r²SCAN+rVV10": -0.54, "HSE06-D3(BJ)": -0.57, "rev-vdW-DF2": -0.37, "RPBE": 0.46, "ωB97M-V": -0.55}], "agreement": {"margin": 0.03, "all methods but RPBE": {"on_each_member's_sign": {"agree": 2, "disagree": 0}, "on_each_pair's_order": {"agree": 0, "disagree": 0, "too_close_to_tell": 1}}, "all methods": {"on_each_member's_sign": {"agree": 0, "disagree": 2}, "on_each_pair's_order": {"agree": 0, "disagree": 0, "too_close_to_tell": 1}}, "HSE06-D3(BJ) against r²SCAN+rVV10": {"on_each_member's_sign": {"agree": 2, "disagree": 0}, "on_each_pair's_order": {"agree": 0, "disagree": 0, "too_close_to_tell": 1}, "mean_difference": -0.025, "mean_absolute_difference_as_percent_of_the_mean_size": 4.6, "mean_absolute_difference_in_changes_between_members_as_percent_of_their_mean_size": null}, "rev-vdW-DF2 against r²SCAN+rVV10": {"on_each_member's_sign": {"agree": 2, "disagree": 0}, "on_each_pair's_order": {"agree": 0, "disagree": 0, "too_close_to_tell": 1}, "mean_difference": 0.165, "mean_absolute_difference_as_percent_of_the_mean_size": 30.6, "mean_absolute_difference_in_changes_between_members_as_percent_of_their_mean_size": null}, "ωB97M-V against r²SCAN+rVV10": {"on_each_member's_sign": {"agree": 2, "disagree": 0}, "on_each_pair's_order": {"agree": 0, "disagree": 0, "too_close_to_tell": 1}, "mean_difference": 0.0, "mean_absolute_difference_as_percent_of_the_mean_size": 1.9, "mean_absolute_difference_in_changes_between_members_as_percent_of_their_mean_size": null}, "RPBE against r²SCAN+rVV10": {"on_each_member's_sign": {"agree": 0, "disagree": 2}, "on_each_pair's_order": {"agree": 0, "disagree": 0, "too_close_to_tell": 1}, "mean_difference": 0.975, "mean_absolute_difference_as_percent_of_the_mean_size": 180.6, "mean_absolute_difference_in_changes_between_members_as_percent_of_their_mean_size": null}}}, {"quantity": "the reaction energy, in eV", "methods_and_checks": ["A model of a step in thermal atomic layer etching. Materials and reagents are varied systematically, so this pair needn't be a known or workable etch. A star marks what is bound to the surface. Each gas is the one written molecule, though some would condense or form dimers, as those of Al and Ga do strongly. Plane-wave PAW DFT on slabs in the DFT code, with no zero-point terms. A learned potential proposed the structures, r²SCAN+rVV10 converged them, and any other method is a single point on those. This sort missed our check against the temperatures at which chlorosilanes begin to exchange Cl for F on fluoride powders, which tests only an order. Over 14 cases, the path's highest point over the free reagent in r²SCAN+rVV10 put 16 of 22 like pairs (73%) in the measured order, where the mark was 75% and chance gives 50%. No other reagent or sort of surface was tested. Si(CH₃)₄, which doesn't react, lay above SiCl₄ on 5 of the 5 fluorides that have both values, where the mark was 5 of 6. No single step's measured barrier was found. RPBE has no dispersion term, so can put a state that dispersion binds, as it does a large adsorbed molecule, far too high. The methods' agreement is therefore also counted without it. A search with twice the effort and another seed led DFT to a highest saddle or a product over 0.1 eV lower in 8 of 28 repeated cases (by up to 1.19 eV), and to another sort of outcome in 3. On bare oxides alone, it found a lower one in 4 of 7. "], "members": [{"member": "0", "note": "F* + SiCl₄ → Cl* + SiFCl₃. It's on the prepared surface, which can rebuild to a lower form.", "r²SCAN+rVV10": -1.08, "HSE06-D3(BJ)": -1.08, "rev-vdW-DF2": -1.0, "RPBE": -0.88, "ωB97M-V": -1.05}, {"member": "1", "note": "F* + SiCl₄ → Cl* + SiFCl₃. It's on the prepared surface, which can rebuild to a lower form.", "r²SCAN+rVV10": -0.98, "HSE06-D3(BJ)": -0.99, "rev-vdW-DF2": -0.91, "RPBE": -0.77, "ωB97M-V": -0.96}], "agreement": {"margin": 0.03, "all methods but RPBE": {"on_each_member's_sign": {"agree": 2, "disagree": 0}, "on_each_pair's_order": {"agree": 1, "disagree": 0}}, "all methods": {"on_each_member's_sign": {"agree": 2, "disagree": 0}, "on_each_pair's_order": {"agree": 1, "disagree": 0}}, "HSE06-D3(BJ) against r²SCAN+rVV10": {"on_each_member's_sign": {"agree": 2, "disagree": 0}, "on_each_pair's_order": {"agree": 1, "disagree": 0}, "mean_difference": -0.005, "mean_absolute_difference_as_percent_of_the_mean_size": 0.5, "mean_absolute_difference_in_changes_between_members_as_percent_of_their_mean_size": 10.0}, "rev-vdW-DF2 against r²SCAN+rVV10": {"on_each_member's_sign": {"agree": 2, "disagree": 0}, "on_each_pair's_order": {"agree": 1, "disagree": 0}, "mean_difference": 0.075, "mean_absolute_difference_as_percent_of_the_mean_size": 7.3, "mean_absolute_difference_in_changes_between_members_as_percent_of_their_mean_size": 10.0}, "ωB97M-V against r²SCAN+rVV10": {"on_each_member's_sign": {"agree": 2, "disagree": 0}, "on_each_pair's_order": {"agree": 1, "disagree": 0}, "mean_difference": 0.025, "mean_absolute_difference_as_percent_of_the_mean_size": 2.4, "mean_absolute_difference_in_changes_between_members_as_percent_of_their_mean_size": 10.0}, "RPBE against r²SCAN+rVV10": {"on_each_member's_sign": {"agree": 2, "disagree": 0}, "on_each_pair's_order": {"agree": 1, "disagree": 0}, "mean_difference": 0.205, "mean_absolute_difference_as_percent_of_the_mean_size": 19.9, "mean_absolute_difference_in_changes_between_members_as_percent_of_their_mean_size": 10.0}}}]}